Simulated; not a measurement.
{"formula": "Ta2CrB2", "space_group": "P4/mbm", "property": "electric field gradients and quadrupole couplings", "method": {"name": "r²SCAN", "program": "dft", "known_error": "In our tests on 74 crystals, 83 quadrupole couplings of various elements lay typically 10% from the measured ones, and within 25% four times in five, though small ones can be far off."}, "notes": ["The gradients are for atoms at rest. Vzz is the tensor's principal value of largest size. A coupling is the size of eQVzz/h, for the isotope's tabulated quadrupole moment Q (Stone, IAEA, INDC(NDS)-0833, 2021).", "Spin–orbit coupling is left out, which can move the gradients at and beside Ta. In our tests it moved some heavy elements' by next to nothing, and Bi's in Bi₂Se₃ by over half."], "caution": "Some of these results are doubtful; see the notes after them.", "structure": {"cell": {"a": 5.916, "c": 3.223}, "sites": [["Ta", "4g", 0.1808, 0.6808, 0], ["Cr", "2b", 0, 0, 0.5], ["B", "4h", 0.3889, 0.8889, 0.5]], "relaxed_in": "r²SCAN", "starting_structure": "a calculated one from the Materials Project"}, "values": {"sites": {"Ta": {"Vzz_1e21_V_per_m2": 5.55, "asymmetry": 0.12, "isotope": "181Ta", "quadrupole_coupling_size_MHz": 425, "highest_NQR_line_MHz": 91.0}, "Cr": {"Vzz_1e21_V_per_m2": 0.76, "asymmetry": 0.0, "isotope": "53Cr", "quadrupole_coupling_size_MHz": 2.77, "highest_NQR_line_MHz": 1.38}, "B": {"Vzz_1e21_V_per_m2": 0.14, "asymmetry": 0.47, "Vzz_axis": "at right angles to c (towards a neighbouring B)", "isotope": "11B", "quadrupole_coupling_size_MHz": 0.137, "highest_NQR_line_MHz": 0.071}}}, "ground_state": {"method": "r²SCAN", "program": "dft", "energy_above_hull_meV_per_atom": 0, "magnetic_order": "none"}, "notes_on_the_results": {"notes": ["By Löwdin's projections, B's p orbital along the axis of Vzz holds 0.88 electrons, and the two across it 0.94 each on average. These counts move charge from anions to cations, so they compare only between sites with like neighbours, and to about 0.03 electron. So small an imbalance says little about the gradient.", "At Ta and Cr, a coarser mesh of k-points may change the gradient by up to a quarter, or by 0.04 × 10²¹ V/m² where it is small."]}, "run_times": {"this_property": ["r²SCAN single point with electric field gradients (10 atoms, 3,332 k-points): 7 s on 16 vCPUs (AMD EPYC).", "r²SCAN single point with electric field gradients (10 atoms, 1,620 k-points): 11 s on 4 vCPUs (AMD EPYC).", "r²SCAN single point (10 atoms, 784 k-points): 19 s on 4 vCPUs (Intel Xeon).", "Together these used 3.9 vCPU-minutes."]}}